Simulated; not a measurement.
{"formula": "ZnGeAs2", "space_group": "I-42d", "property": "point defect", "of": {"defect": "Zn on Ge's site"}, "method": {"name": "HSE06 supercell at one k-point, with the atoms held where r²SCAN left them after a search in PBEsol, and corrected for its size", "program": "VASP 6.6.1, with our DFT code for the band gap and the permittivities, our DFT code for the step to the valence-band top, and pydefect 0.10.1 for the correction", "known_error": "This sort of defect wasn't checked systematically, but donors' levels deeper than 0.1 eV were 0.3 eV from measured ones on average, and anion vacancies' 0.5 eV. Any check of this hybrid's levels against measurement, here or in the notes, used r²SCAN's step from the supercell's highest filled level to the valence-band top. None was repeated with the hybrid's own step, which is used here. That step is calculated in our DFT code, and is taken to be the same in VASP."}, "notes": ["Charges from 0 to −2 were calculated, in a supercell of 48 atoms whose images lie 10.6 Å apart. There, at one k-point, VASP relaxed seven defect structures with PBEsol, and then, with r²SCAN, the best at each charge that the defect held. A relaxation stops, often at its first step in the second functional, once it is predicted to gain under 4 meV more in the first or 8 meV in the second, and that gain is counted. One that runs out of steps may have up to 50 meV left. The size correction (after Kumagai and Oba) uses a static permittivity of 15.0 to 15.5 by axis.", "Only the nearest neighbours are listed, so longer bonds may be left out."], "caution": "Some of these results are doubtful; see the notes after them.", "values": {"host_band_gap_eV": 1.03, "stable_charges": [0, -1, -2], "further_charges_may_be_stable": true, "transition_levels": [{"charges": "0/-1", "above_valence_band_eV": null, "below_conduction_band_eV": null}, {"charges": "-1/-2", "above_valence_band_eV": null, "below_conduction_band_eV": null}]}, "structure": {"cell": {"a": 5.672, "c": 11.203}, "sites": [["Zn", "4a", 0, 0, 0], ["Ge", "4b", 0, 0, 0.5], ["As", "8d", 0.2509, 0.25, 0.125]], "relaxed_in": "r²SCAN", "starting_structure": "a measured one from the Crystallography Open Database"}, "ground_state": {"method": "r²SCAN", "program": "our DFT code", "energy_above_hull_meV_per_atom": 0, "magnetic_order": "none"}, "notes_on_the_results": {"notes": ["VASP then ran HSE06 on three of the defect's structures and on the perfect cell, with the atoms held. Those are the states that were stable in r²SCAN or might become so, and the hybrid hasn't tested any other charge. The valence-band top is the perfect cell's highest level, moved by HSE06's own step from its k-point to the true top, and the gap of 1.0 eV is HSE06's by our DFT code. The step from the perfect cell's highest filled level to the valence-band top is 0.32 eV, by two HSE06 runs in our DFT code on r²SCAN's structures: the perfect supercell at its one k-point, and the crystal's own cell on a k-mesh. Having only one k-point shifts that level, usually downwards through the exact exchange, and counting the step from it cancels that error.", "A carrier that is widely spread in r²SCAN isn't shown to be localised in the hybrid. In so small a cell its exchange with itself and the size correction then make its level too deep, so that isn't settled. In our tests such acceptors came out 0.15 to 0.35 eV deeper than measured.", "As the Fermi level rises through the gap, the defect's charge goes from 0 to −1, then −2. (0/−1) isn't settled, and came out 0.14 eV above the valence-band top and 0.89 eV below the conduction-band bottom. (−1/−2) isn't settled, and came out 0.39 eV above the valence-band top and 0.64 eV below the conduction-band bottom. No positive state was found to be stable in the gap.", "Counting from the valence-band top, the study from r²SCAN's energies, in the same gap, has (0/−1) at 0.07 eV; (−1/−2) at 0.30 eV.", "At a charge of −2, it has 4 As at 2.42 Å, where Ge had 4 As at 2.44 Å. At a charge of −1, with one unpaired electron, it has 4 As at 2.41 to 2.45 Å, where Ge had 4 As at 2.44 Å. At a charge of 0, it has 4 As at 2.39 to 2.47 Å, where Ge had 4 As at 2.44 Å.", "No run was made at a positive charge, since the search stops where PBEsol shows no level of the defect's own for more holes, so such a state isn't ruled out.", "The remaining notes are on the crystal's structure and ground state.", "Only estimates put some other structures of this formula higher, so one may still be lower. They rest partly on a stored DFT result in our DFT code's r²SCAN+rVV10, shifted by a fit to the scale of our DFT code's r²SCAN, and partly on a structure that a learned potential relaxed, and DFT didn't.", "At its size, the gap in r²SCAN is typically 20 to 40% too narrow, by our tests, and can be under half the real one."]}, "run_times": {"this_property": ["Our DFT code, r²SCAN single point (8 atoms, 75 k-points): 9 s on 4 vCPUs (AMD EPYC).", "Our DFT code, HSE06 single point with band energies (8 atoms, 75 k-points, bands at 2 k-points): 41 s on 16 vCPUs (AMD EPYC).", "Our DFT code, r²SCAN single point with band energies (8 atoms, 5×5×5 k-mesh, bands at 4 k-points): 22 s on 4 vCPUs (AMD EPYC).", "Our DFT code, r²SCAN DFPT Γ-point phonons, permittivity and Born charges with their ground state (8 atoms, 200 k-points, 4,320-point k-mesh for the field's response in a reduced basis): 29 min on 32 vCPUs (Intel Xeon).", "pydefect, finite-size charge corrections, 7 runs: 2 to 3 s each on 4 vCPUs (AMD EPYC), summing to 18 s.", "Its runs, timed or not, include those on the perfect crystal, and the semilocal search for the defect's structures."]}}